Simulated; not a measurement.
{"formula": "TiRuAl2", "space_group": "F-43m", "property": "band gap under pressure", "method": {"name": "r²SCAN, from cells of slightly less and more volume with the shape and atoms relaxed, at 0 K", "program": "dft", "known_error": "In our tests of r²SCAN on nine mostly stiff crystals without moments, the gap's dE/d ln V was on average 1.0 eV from the measured one and its dE/dP 7 meV per GPa, though a soft crystal's error per GPa can be many times that."}, "notes": ["The remaining notes are on the crystal's structure and ground state.", "In an intermetallic compound, boride, carbide or silicide of a transition metal, the gap in r²SCAN can be too wide as well as too narrow."], "values": {"gap_slope_with_pressure_meV_per_GPa": 10.7, "gap_slope_with_log_volume_eV": -1.86, "least_direct_gap_slope_with_log_volume_eV": -1.86, "hydrostatic_bulk_modulus_GPa": 174}, "structure": {"cell": {"a": 6.117}, "sites": [["Ti", "4a", 0, 0, 0], ["Ru", "4c", 0.25, 0.25, 0.25], ["Al", "4b", 0.5, 0.5, 0.5], ["Al", "4d", 0.75, 0.75, 0.75]], "relaxed_in": "r²SCAN", "starting_structure": "a calculated one from the Open Quantum Materials Database"}, "ground_state": {"method": "r²SCAN", "program": "dft", "energy_above_hull_meV_per_atom": 67, "band_gap_eV": 0.62, "magnetic_order": "none"}, "notes_on_the_results": {"notes": ["With 2% less and more volume (steps of 0.02 in ln V), and the shape and atoms relaxed, the pressure changes by +3.63 and −3.34 GPa, which is a bulk modulus of 174 GPa.", "The r²SCAN gap changes by +37 meV when squeezed and by −37 meV when stretched, so dE/d ln V is −1.86 eV and dE/dP is 10.7 meV per GPa.", "The gap stays direct, so the least direct gap has nearly the same slope."]}, "run_times": {"this_property": ["r²SCAN relaxation in a fixed cell, 3 runs (4 atoms, 9×9×9 k-mesh, 1 step): 8 s each on 4 vCPUs (Intel Xeon), summing to 24 s.", "r²SCAN single point with band energies, 3 runs (4 atoms, 7×7×7 k-mesh, bands at 34 k-points): 5 to 8 s each on 4 vCPUs (Intel Xeon), summing to 20 s.", "Together these used 2.9 vCPU-minutes."]}}